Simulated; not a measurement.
{"material": "amorphous Sb₆₀Se₂₀Te₂₀", "family": "selector and phase-change alloys", "design": {"base": "Sb", "second": "Se", "second_percent": 20, "third": "Te", "third_percent": 20, "fourth": null, "fourth_percent": 0}, "nominal_atomic_percent": {"Sb": 60.0, "Se": 20.0, "Te": 20.0}, "method": "One cell of this glass, which learned potentials quenched from the melt and DFT then relaxed. One cell's values scatter about the glass's. The melts were cooled under a load, which was chosen to bring six trial glasses near their measured densities. So fast a quench leaves more disorder than a real glass has, and the composition may really crystallise or unmix. The cells were relaxed in r²SCAN+rVV10 at one k-point, without spin, first by VASP and then more tightly by our DFT code, which moved this cell's atoms by up to 0.31 Å. The density, the neighbours, the spectrum and HSE06's levels are our DFT code's, of the cells as it left them. The moduli, the formation energy and any dielectric constant are VASP's, of the cells as VASP had left them. A cell counts as relaxed if no force is over 0.15 eV/Å. A learned potential proposes how the ions follow a strain or a field, and directions in which it slides are pinned. That can leave one cell's modulus a fifth too high. The moduli are Voigt's averages, an upper bound. Neighbours are counted within 0.4 Å of the sum of their covalent radii but not across four-membered rings, and their means are over the atoms. The mean bond length averages each kind of bond's median. The formation energy is from the elements' crystals and molecules, whose runs had their own cutoff and k-meshes, with no correction. The electrons' responses are plain r²SCAN's. The spectrum is our DFT code's, of independent electrons on a 2×2×2 mesh, with the empty bands raised by HSE06's shift. Tauc's line is fitted where α is 100,000 to 400,000 per cm. The index is at 1550 nm, from that spectrum alone. The index leaves out the defects' absorption, below the Tauc gap or under 0.25 eV in r²SCAN. A nearly gapless cell's index can be a fifth from the others'. In plain r²SCAN this cell's gap is 0.46 eV at Γ, but 0.39 eV on the spectrum's mesh, so a gap at Γ overstates its band gap.", "check_against_measurements": {"summary": "Against measurements on chalcogenide films and glasses, this method's mean error, and its root-mean-square error in a change, were: density 3% low and 4% (32 cases, and 1 with no value); Young's modulus 14% low and 20% (32 cases); index 7% high and 11% (18 cases); dielectric constant κ 4% high and 24% (8 cases, and 2 with no value); Tauc gap 22% low and 29% (27 cases). Over amorphous materials of all sorts, they were 1% high and 2% for 50 bond lengths, and 1% high and 13% for 53 coordination numbers. Between like materials the Tauc gap did no better than predicting no change. There were too few cases to judge dielectric constant κ. No formation energy or thermal conductivity was compared. The check didn't have our DFT code's relaxation, spectra and levels, so the errors with those are untested.", "properties": {"density": {"bar": "met", "least_change_taken_as_resolved": "10%"}, "Young's modulus": {"bar": "missed, with an error in a change of 20%, against a bar of 13% and 44% for predicting no change", "least_change_taken_as_resolved": "22%"}, "refractive index": {"bar": "missed, with an error in a change of 11%, against a bar of 3.5% and 22% for predicting no change", "least_change_taken_as_resolved": "13%"}, "mean bond length": {"bar": "missed, with an error in a change of 2.7% among films, against a bar of 2% and 22% for predicting no change", "least_change_taken_as_resolved": "4%"}, "mean coordination number": {"bar": "missed, with an error in a change of 13% (15% among films), against a bar of 10% and 69% for predicting no change", "least_change_taken_as_resolved": "17%"}}, "failed": {"Tauc gap, between like materials": "an error in a change of 29%, against a bar of 9% and 24% for predicting no change"}}, "atoms_in_the_cell": {"Sb": 60, "Se": 20, "Te": 20}, "density_g_per_cm3": 5.864, "youngs_modulus_gpa": null, "mean_coordination": 2.76, "mean_bond_length_angstrom": 2.815, "formation_energy_ev_per_atom": -0.007, "refractive_index": 5.163, "tauc_gap_ev": 0.56, "bulk_modulus_gpa": null, "shear_modulus_gpa": null, "hse06_gap_between_levels_at_gamma_ev": 0.678, "failures": ["It gave no response to a field. The electrons didn't reach self-consistency."], "structure_from_the_learned_potential": {"cubic_cell_side_angstrom": 14.589, "positions_angstrom": {"Sb": [[2.308, 10.896, 3.68], [7.396, 8.647, 9.426], [9.079, 3.891, 8.797], [11.979, 13.115, 3.86], [3.117, 0.851, 8.666], [10.955, 7.949, 0.553], [10.156, 9.77, 2.793], [5.08, 7.059, 6.513], [10.405, 5.77, 5.157], [8.299, 7.632, 5.78], [1.056, 4.06, 2.138], [11.486, 1.274, 0.325], [14.507, 0.759, 11.28], [4.679, 6.459, 2.436], [11.517, 5.103, 7.712], [6.518, 3.656, 14.066], [4.713, 13.329, 9.855], [8.919, 8.871, 13.332], [14.18, 5.674, 5.711], [14.402, 7.567, 12.836], [1.09, 1.373, 5.31], [10.245, 13.97, 6.441], [13.665, 2.806, 13.451], [11.766, 2.387, 6.567], [10.172, 12.316, 14.079], [13.767, 10.749, 6.967], [13.783, 0.105, 8.503], [2.316, 4.962, 6.216], [3.707, 10.462, 8.68], [10.13, 5.095, 13.617], [0.382, 9.754, 1.733], [2.924, 5.613, 13.042], [4.809, 8.58, 10.752], [5.755, 6.168, 12.636], [5.611, 14.466, 5.486], [9.122, 3.222, 5.882], [4.939, 1.337, 13.445], [7.818, 13.129, 12.511], [0.316, 12.317, 0.415], [6.508, 13.389, 2.044], [2.022, 11.673, 12.752], [4.43, 10.081, 1.872], [3.634, 4.339, 0.885], [6.412, 7.756, 0.427], [12.148, 5.286, 2.514], [0.542, 7.093, 8.811], [1.668, 9.176, 6.996], [13.352, 3.286, 4.291], [6.013, 9.758, 7.089], [4.415, 12.455, 0.265], [3.684, 6.553, 9.023], [12.356, 6.213, 11.284], [2.833, 7.617, 4.799], [10.135, 9.635, 6.934], [10.534, 14.221, 10.622], [7.232, 2.691, 2.263], [14.161, 11.213, 11.148], [10.721, 10.485, 11.837], [5.324, 4.269, 9.906], [6.655, 12.901, 7.771]], "Se": [[12.946, 13.506, 12.244], [13.78, 5.078, 0.346], [14.193, 12.679, 5.206], [7.248, 5.678, 8.45], [2.845, 3.121, 4.377], [2.208, 14.195, 12.065], [6.024, 11.348, 13.02], [0.686, 2.695, 7.477], [1.185, 8.691, 10.857], [12.998, 9.658, 13.639], [8.529, 11.011, 1.064], [12.283, 11.342, 2.036], [14.422, 6.8, 3.387], [9.037, 6.729, 11.809], [10.417, 3.274, 1.54], [7.65, 8.674, 3.535], [5.352, 12.164, 4.393], [11.793, 12.845, 8.788], [2.892, 14.16, 6.393], [7.484, 0.275, 14.538]], "Te": [[8.647, 6.152, 1.283], [8.445, 11.281, 10.047], [8.5, 0.511, 4.332], [4.857, 1.136, 2.463], [6.301, 4.739, 4.029], [1.312, 1.797, 0.333], [11.7, 2.15, 10.297], [2.123, 13.412, 2.334], [2.637, 8.614, 0.22], [12.227, 8.8, 5.227], [8.948, 11.647, 5.347], [12.308, 8.04, 9.114], [8.483, 0.413, 8.467], [13.318, 0.557, 2.341], [8.731, 2.966, 12.407], [0.969, 12.443, 8.884], [6.262, 0.947, 10.94], [3.079, 3.076, 11.696], [4.959, 2.699, 7.552], [0.025, 4.657, 10.681]]}}, "structure_relaxed_by_dft": {"cubic_cell_side_angstrom": 14.795, "positions_angstrom": {"Sb": [[2.583, 11.016, 3.735], [7.385, 8.739, 9.412], [9.101, 3.754, 8.528], [12.415, 13.026, 4.154], [3.108, 0.924, 8.937], [11.19, 8.125, 0.443], [10.283, 9.957, 2.625], [5.215, 7.099, 6.552], [10.986, 6.367, 5.329], [8.519, 7.841, 5.811], [1.16, 3.938, 2.282], [11.767, 1.065, 0.692], [14.438, 0.98, 11.04], [4.795, 6.444, 2.492], [11.579, 5.207, 7.953], [6.484, 3.683, 14.117], [4.821, 13.7, 10.118], [9.05, 8.878, 13.426], [14.557, 5.801, 5.759], [14.635, 7.945, 13.2], [1.053, 1.414, 5.563], [10.256, 14.241, 6.449], [13.905, 2.52, 13.985], [12.018, 2.581, 6.765], [10.233, 12.385, 14.067], [14.207, 10.822, 7.171], [13.885, 14.63, 8.38], [2.466, 5.018, 6.179], [3.801, 10.641, 8.61], [10.263, 5.134, 13.694], [0.554, 9.928, 1.852], [2.909, 5.755, 13.36], [4.754, 8.776, 10.691], [5.745, 6.281, 12.913], [5.471, 14.765, 5.735], [9.497, 3.372, 5.675], [4.702, 1.508, 13.36], [7.832, 13.221, 12.65], [0.365, 12.518, 0.557], [6.622, 13.619, 2.014], [1.962, 12.031, 12.958], [4.66, 10.235, 1.853], [3.656, 4.365, 0.932], [6.593, 7.791, 0.547], [12.374, 5.192, 2.601], [0.513, 7.328, 9.122], [1.749, 9.17, 7.137], [13.671, 3.359, 4.533], [6.066, 9.79, 7.031], [4.572, 12.58, 0.246], [3.771, 6.616, 9.051], [12.596, 6.614, 11.6], [3.029, 7.627, 4.744], [10.306, 9.919, 6.916], [10.708, 14.387, 10.84], [7.297, 2.722, 2.075], [14.258, 11.479, 11.432], [10.75, 10.514, 11.842], [5.421, 4.398, 9.988], [6.594, 13.158, 7.906]], "Se": [[13.093, 13.915, 12.316], [14.011, 4.849, 0.384], [14.777, 12.377, 5.132], [7.316, 5.583, 8.414], [2.871, 3.027, 4.443], [1.996, 14.528, 12.297], [6.136, 11.337, 13.27], [0.669, 2.813, 7.654], [1.195, 8.977, 11.168], [13.085, 9.968, 13.857], [8.637, 11.139, 0.933], [12.402, 11.625, 2.03], [14.585, 6.81, 3.36], [9.031, 6.684, 11.971], [10.691, 3.221, 1.576], [7.802, 8.749, 3.523], [5.353, 12.531, 4.483], [11.85, 13.02, 8.9], [2.922, 14.34, 6.715], [7.394, 0.174, 14.566]], "Te": [[8.896, 6.152, 1.243], [8.519, 11.263, 10.05], [8.579, 0.837, 4.56], [4.998, 1.146, 2.366], [6.454, 4.672, 3.978], [1.432, 1.643, 0.495], [11.77, 2.218, 10.603], [2.241, 13.537, 2.47], [2.738, 8.753, 0.398], [12.416, 8.954, 5.215], [8.994, 11.889, 5.387], [12.609, 8.418, 9.373], [8.558, 0.298, 8.596], [13.513, 0.488, 2.793], [8.812, 2.967, 12.669], [0.915, 12.578, 9.127], [6.276, 1.15, 11.06], [2.959, 3.362, 11.814], [4.913, 2.729, 7.736], [14.433, 4.718, 10.791]]}}, "structure_as_vasp_had_left_it": {"cubic_cell_side_angstrom": 14.782, "positions_angstrom": {"Sb": [[2.481, 11.069, 3.735], [7.353, 8.743, 9.467], [9.043, 3.754, 8.654], [12.34, 13.083, 4.024], [3.117, 0.921, 8.935], [11.159, 8.089, 0.511], [10.287, 9.935, 2.689], [5.179, 7.072, 6.593], [10.792, 6.111, 5.329], [8.435, 7.766, 5.789], [1.152, 3.972, 2.259], [11.701, 1.165, 0.586], [14.46, 0.933, 11.086], [4.773, 6.447, 2.495], [11.534, 5.15, 7.962], [6.55, 3.714, 14.139], [4.875, 13.71, 10.124], [9.049, 8.912, 13.463], [14.493, 5.766, 5.775], [14.622, 7.927, 13.154], [1.088, 1.407, 5.515], [10.314, 14.17, 6.424], [13.851, 2.663, 13.883], [12.035, 2.514, 6.789], [10.239, 12.424, 14.109], [14.067, 10.768, 7.036], [13.904, 14.619, 8.394], [2.427, 5.024, 6.216], [3.795, 10.663, 8.604], [10.294, 5.175, 13.717], [0.526, 9.9, 1.804], [2.936, 5.745, 13.315], [4.708, 8.798, 10.731], [5.77, 6.297, 12.879], [5.524, 0.0, 5.723], [9.477, 3.309, 5.767], [4.891, 1.445, 13.414], [7.824, 13.172, 12.634], [0.34, 12.487, 0.486], [6.58, 13.611, 2.047], [1.975, 12.005, 12.897], [4.621, 10.25, 1.925], [3.674, 4.353, 0.914], [6.547, 7.82, 0.551], [12.359, 5.24, 2.628], [0.496, 7.301, 9.045], [1.714, 9.22, 7.093], [13.645, 3.317, 4.497], [6.062, 9.766, 7.047], [4.544, 12.557, 0.248], [3.732, 6.618, 9.094], [12.6, 6.541, 11.565], [2.98, 7.645, 4.794], [10.256, 9.813, 6.935], [10.7, 14.36, 10.813], [7.308, 2.686, 2.121], [14.279, 11.451, 11.342], [10.811, 10.519, 11.906], [5.381, 4.39, 10.05], [6.616, 13.127, 7.884]], "Se": [[13.072, 13.875, 12.328], [14.001, 4.948, 0.399], [14.647, 12.52, 5.143], [7.346, 5.638, 8.445], [2.879, 3.073, 4.441], [1.994, 14.521, 12.285], [6.146, 11.28, 13.309], [0.664, 2.767, 7.633], [1.176, 8.966, 11.105], [13.078, 9.954, 13.81], [8.657, 11.154, 0.984], [12.463, 11.512, 2.014], [14.567, 6.843, 3.404], [9.059, 6.728, 11.981], [10.648, 3.295, 1.583], [7.808, 8.72, 3.486], [5.328, 12.538, 4.461], [11.876, 12.974, 8.905], [2.984, 14.342, 6.691], [7.379, 0.19, 14.551]], "Te": [[8.859, 6.187, 1.26], [8.523, 11.261, 10.092], [8.651, 0.75, 4.461], [4.957, 1.164, 2.362], [6.478, 4.68, 3.986], [1.383, 1.711, 0.406], [11.742, 2.196, 10.557], [2.189, 13.568, 2.411], [2.779, 8.706, 0.42], [12.381, 8.923, 5.244], [8.976, 11.828, 5.405], [12.551, 8.363, 9.347], [8.596, 0.291, 8.544], [13.519, 0.497, 2.612], [8.874, 2.984, 12.67], [0.957, 12.564, 9.071], [6.37, 1.179, 11.024], [3.045, 3.323, 11.803], [4.921, 2.751, 7.749], [14.529, 4.732, 10.745]]}}, "notes_on_the_results": {"why_null": "Values of youngs_modulus_gpa, bulk_modulus_gpa and shear_modulus_gpa that aren't known to be sound are left out."}, "run_times": ["melt and quench on a learned NEP in LAMMPS, and an anneal on PET-MAD-S 1.6, 6 runs (100 atoms): 727 to 1,732 s each on 4 vCPUs (AMD EPYC, Intel Xeon).", "r²SCAN+rVV10 relaxation in our DFT code, 6 runs (100 atoms): 98 to 149 s each on 8 vCPUs (AMD EPYC).", "r²SCAN optical spectrum and HSE06 levels in our DFT code, 6 runs (100 atoms): 118 to 146 s each on 16 vCPUs (AMD EPYC)."]}